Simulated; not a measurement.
{"formula": "La2Ni4PdGa3", "space_group": "P-4m2", "property": "relaxed structure and formation energy", "method": {"name": "r²SCAN", "program": "dft", "known_error": "On magnetic metals in our tests, it missed measured formation enthalpies by 0.08 eV per atom and volumes by 2% on average. Its competing phases and elements may have used any of our builds. Put on one zero, their energies agreed within 0.13 meV per atom in nine of ten, but about one magnetic run in fifty ended in another state."}, "notes": ["A learned potential took the relaxation's first steps, and DFT finished it. No distortion of lower symmetry was looked for, except any that an order of spins or orbitals brings, so the crystal may be unstable against one.", "The hull is built from a list of measured and predicted phases of these elements, in the same method. Most of those were relaxed by a learned potential and then loosely by DFT, which in a few left the potential's cell as it was.", "In our tests the cohesive energies of 22 transition metals missed by 0.4 eV per atom on average, and a compound carries its elements' errors in proportion.", "The states at the Fermi level are averaged over about 0.1 eV.", "A label such as Ni1 counts that element's sites, in the structure's order.", "Our list of phases has no other structure of this formula, so none was compared."], "caution": "Some of these results are doubtful; see the notes after them.", "values": {"formation_energy_eV_per_atom": -0.522, "energy_above_hull_meV_per_atom": 69, "cohesive_energy_eV_per_atom": 4.43, "band_gap_eV": 0.0, "states_at_fermi_level_per_eV_per_atom": 0.67, "unenhanced_sommerfeld_coefficient_mJ_per_K2_per_mol_of_atoms": 1.59, "density_g_per_cm3": 7.95, "volume_Å3_per_atom": 17.3, "magnetic_order": "ferromagnetic", "kind_of_order_is_decided_in_this_method": false, "net_moment_μB_per_formula_unit": 0.58, "dimensions_of_bonding": 3, "is_polar": false, "nearest_neighbours_Å": {"Ni–Ga": 2.39, "Ni–Pd": 2.53, "La–Ni": 3.1}, "neighbours": {"La": "8 Ni (4 at 3.10 and 4 at 3.29 Å), 6 Ga (4 at 3.21 and 2 at 3.27 Å) and 2 Pd at 3.27 Å", "Ni1 and Ni2": "4 Ga at 2.39 Å, 4 Ni at 2.91 Å and 4 La at 3.29 Å", "Ni3": "3 Ga (1 at 2.42 and 2 at 2.53 Å), 2 Pd at 2.53 Å and 4 La at 3.10 Å", "Pd": "4 Ni at 2.53 Å, 4 Ga at 2.91 Å and 4 La at 3.27 Å [distorted cuboctahedron]", "Ga1": "4 Ni at 2.53 Å, 4 Pd at 2.91 Å and 4 La at 3.27 Å [distorted cuboctahedron]", "Ga2": "5 Ni (4 at 2.39 and 1 at 2.42 Å) and 4 La at 3.21 Å"}, "shortest_distances_of_other_pairs_Å": {"Ga–Ga": 3.79}, "lowest_mixture_of_other_formulas": [{"formula": "LaNi4Ga", "space_group": "Cmmm", "share_of_atoms": 0.45, "formation_energy_eV_per_atom": -0.408, "structure_is_by_analogy": true}, {"formula": "LaNi2Ga3", "space_group": "Cmcm", "share_of_atoms": 0.3, "formation_energy_eV_per_atom": -0.612, "structure_is_by_analogy": true}, {"formula": "LaPdGa", "space_group": "Pnma", "share_of_atoms": 0.15, "formation_energy_eV_per_atom": -0.89, "structure_is_by_analogy": true}, {"formula": "LaPd2Ga", "space_group": "Pnma", "share_of_atoms": 0.1, "formation_energy_eV_per_atom": -0.898, "structure_is_from": "the Materials Project"}], "energy_above_that_mixture_meV_per_atom": 69}, "structure": {"cell": {"a": 4.11, "c": 10.242}, "sites": [["La", "2g", 0, 0.5, 0.2512], ["Ni", "1a", 0, 0, 0], ["Ni", "1b", 0.5, 0.5, 0], ["Ni", "2g", 0, 0.5, 0.6446], ["Pd", "1c", 0.5, 0.5, 0.5], ["Ga", "1d", 0, 0, 0.5], ["Ga", "2g", 0, 0.5, 0.8813]], "relaxed_in": "r²SCAN", "before_relaxation": {"source": "a calculated one from the Alexandria database", "space_group": "P-4m2", "cell": {"a": 4.142, "c": 10.306}, "sites": [["La", "2g", 0, 0.5, 0.2514], ["Ni", "1a", 0, 0, 0], ["Ni", "1b", 0.5, 0.5, 0], ["Ni", "2g", 0, 0.5, 0.6455], ["Pd", "1c", 0.5, 0.5, 0.5], ["Ga", "1d", 0, 0, 0.5], ["Ga", "2g", 0, 0.5, 0.8807]]}}, "notes_on_the_results": {"notes": ["Another state ties with parallel spins, which are shown by convention.", "The formation energy is relative to double hcp La, ferromagnetic fcc Ni, fcc Pd (ferromagnetic in r²SCAN, unlike the real metal; the moments lower that metal by about 10 meV per Pd atom) and α-Ga.", "The magnetic order is undecided, since the lowest states are too close to rank with confidence. DFT often gives a metal weak moments that the real one lacks, so this one's may not be real."]}, "run_times": {"relaxation_and_ground_state": ["The learned potential PET-OMat, first guess at the structure, which DFT may not use (10 atoms): 9 s on 4 vCPUs (AMD EPYC).", "r²SCAN single point, 12 runs: from 15 s (10 atoms, 196 k-points, light settings) to 73 s (10 atoms, 486 k-points, spin-polarised) on 4 vCPUs, summing to 8.0 min.", "r²SCAN single point, 6 runs (spin-polarised): from 22 s (20 atoms, 108 k-points, light settings) to 60 s (20 atoms, 288 k-points) on 16 vCPUs (AMD EPYC), summing to 3.3 min.", "r²SCAN relaxation, 2 runs (10 atoms, 5 steps): 19 s (576 k-points) and 27 s (256 k-points, spin-polarised) on 16 vCPUs (AMD EPYC).", "r²SCAN single point (20 atoms, 100 k-points, spin-polarised, light settings): 2.2 min on 16 vCPUs (Intel Xeon).", "r²SCAN single point with band energies (10 atoms, 576 k-points, bands at 126 k-points, spin-polarised): 30 s on 16 vCPUs (AMD EPYC).", "Together these used 2.3 vCPU-hours."]}}